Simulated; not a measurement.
{"formula": "CaY3Au4", "space_group": "R-3m", "property": "orbital make-up of the electronic states", "method": {"name": "r²SCAN, with Löwdin's projections of the states", "program": "our DFT code", "known_error": "In our tests on 61 crystals, our DFT code and VASP agreed within 0.05 eV on a centre and 1 point on a share nine times in ten, but another choice of orbitals often changes a share by 10 to 60% of itself, and typically moves a centre by 0.1 eV, or by 0.3 for an early metal's d and 0.7 for a metal's p."}, "notes": ["Our DFT code projects the states on free atoms' orbitals, made orthogonal by Löwdin's method, and our own script averages over energy, so counts and shares are approximate.", "A shell's centre is the mean energy of the middle 80% of its filled states, over all its element's atoms, and its marks are the means around their 10% and 90% points. Its count includes its share of the bonds, so a formally empty shell has one too.", "Energies are from the Fermi level, and states are counted down to −12 eV, or −17 for Y 4d. A shell may have gaps between its marks, so its centre is a mean and needn't be a level. Weight in a distant band can pull a mark far out, and the centre too.", "Densities of states are of both spins, and are converged to about 5%, except beside narrow peaks and in dips. Those at the Fermi level are averaged over about 0.1 eV, so beside a steep edge they take in its tail.", "The rest of the states lies in shells that aren't named, such as most elements' outer s, or in no orbital, as between the atoms. Most metals' empty p shells aren't projected on, so their neighbours' counts and shares take in part of that weight.", "The empty d shell of Ca is projected on for the shares, and not for the counts.", "The d shells of Ca and Y are wide enough to take in part of the neighbours' states, so their weight in the filled states and at the Fermi level can be too high.", "These states are calculated without spin–orbit coupling, which would split Au 5d."], "structure": {"cell": {"a": 5.067, "c": 24.91}, "sites": [["Ca", "3a", 0, 0, 0], ["Y", "3b", 0, 0, 0.5], ["Y", "6c", 0, 0, 0.2523], ["Au", "6c", 0, 0, 0.1302], ["Au", "6c", 0, 0, 0.3785]], "relaxed_in": "r²SCAN", "starting_structure": "a calculated one from the Alexandria database"}, "values": {"filled_shells": {"Y 4d": {"electrons_per_atom": 2.2, "centre_eV": -2.55, "lower_mark_eV": -5.6, "upper_mark_eV": -0.3}, "Au 5d": {"electrons_per_atom": 9.6, "centre_eV": -4.96, "lower_mark_eV": -5.6, "upper_mark_eV": -4.1}}, "states_at_the_fermi_level_per_eV_per_atom": 0.53, "mean_states_per_eV_per_atom_in_ranges_from_the_fermi_level": {"−1.5 to 0 eV": 0.51, "−0.3 to 0 eV": 0.64, "0 to 0.3 eV": 0.52, "0 to 1.5 eV": 0.72}, "shares_at_the_fermi_level_percent": {"Y 4d": 49, "Ca 3d": 8, "Au 5d": 7, "the rest": 36}, "states_at_the_fermi_level_per_eV_per_atom_of_its_element": {"Ca 3d": 0.36, "Y 4d": 0.69, "Au 5d": 0.074}}, "ground_state": {"method": "r²SCAN", "program": "our DFT code", "energy_above_hull_meV_per_atom": 35, "magnetic_order": "none"}, "notes_on_the_results": {"notes": ["Within 1.5 eV of the Fermi level the density of states, per eV and atom and averaged over about 0.1 eV, is highest (1.03) at +1.00 eV. Within 1.5 eV of the Fermi level it is lowest (0.17) at the lower end of that range."]}, "run_times": {"this_property": ["Our DFT code, r²SCAN single point with density of states, 2 runs (8 atoms, 8×8×8 k-mesh, 15×15×15 k-mesh for the density of states): 22 to 24 s each on 16 vCPUs (AMD EPYC).", "Of these, the runs added for the analysis of the shells (methods run: r²SCAN) used 5.9 vCPU-minutes.", "Of these, the runs added for the analysis of the Fermi level (methods run: r²SCAN) used 6.4 vCPU-minutes.", "A calculation may also rest on runs that weren't added for it."]}}